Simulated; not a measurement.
{"formula": "HfVI6", "space_group": "P-31m", "property": "effective masses", "method": {"name": "r²SCAN+U+rVV10 without spin–orbit coupling or phonons, as the bare bands' conductivity masses, averaged over each edge's carriers at 300 K", "program": "The DFT code and BoltzTraP2 26.3.1"}, "notes": ["A carrier's mass is the harmonic mean over directions.", "The distance to the next band is the least at one k-point, among the states within 0.1 eV of the edge.", "Spin–orbit coupling on its heavy atoms can change the masses markedly.", "Spin–orbit coupling splits a degenerate valence top, and can make the holes' density-of-states mass lighter.", "The moments are held in their order, which a real crystal may have lost at 300 K. Another order, even of nearly the same energy, can halve or double a heavy mass.", "These masses can depend strongly on the U, and with the same U two codes differed by a quarter in one of our tests. Real carriers in such a crystal may hop as small polarons, which are left out.", "The remaining notes are on the crystal's structure and ground state.", "In our tests on five chlorides and bromides, the gap in r²SCAN with a U was up to 1.5 eV too narrow.", "r²SCAN+U+rVV10 can choose the wrong magnetic order, or give one to a crystal that really has none."], "caution": "Some of these results are doubtful; see the notes after them.", "values": {"electron_mass_mₑ": 2.7, "electron_masses_by_direction_mₑ": {"in the ab plane": 13, "along c": 1.0}, "electron_density_of_states_mass_mₑ": 4.8, "effective_density_of_conduction_states_at_300_K_per_cm3": 2.6e+20, "distance_to_the_next_conduction_band_of_its_spin_eV": 0.22, "hole_mass_mₑ": 8.6, "hole_masses_by_direction_mₑ": {"in the ab plane": 10, "along c": 6.6}, "hole_density_of_states_mass_mₑ": 12, "effective_density_of_valence_states_at_300_K_per_cm3": 1e+21, "distance_to_the_next_valence_band_of_its_spin_eV": 0.0}, "structure": {"cell": {"a": 7.179, "c": 6.748}, "sites": [["Hf", "1a", 0, 0, 0], ["V", "1b", 0, 0, 0.5], ["I", "6k", 0.3186, 0, 0.2497]], "relaxed_in": "r²SCAN+U+rVV10 (U = 1 eV on V)", "starting_structure": "a calculated one, made by putting other elements into a structure from the Materials Project or the Crystallography Open Database and relaxing it with the learned potential PET-OMat"}, "ground_state": {"method": "r²SCAN+U+rVV10", "program": "dft", "energy_above_hull_meV_per_atom": 1, "magnetic_order": "antiferromagnetic"}, "notes_on_the_results": {"notes": ["Two bands of one spin meet at the valence top, to within 5 meV.", "The magnetic cell is twice as large as the crystal's primitive cell. That folds the bands, so the next band can be the same one, brought from another wavevector."], "on_the_method": {"known_error": "We have no test on magnets or on bands as narrow as its holes', whose masses depend strongly on the functional and the U, and whose real carriers often hop as small polarons."}}, "run_times": {"this_property": ["r²SCAN+U+rVV10 single point with band energies, 5 runs (16 atoms, 75 k-points, spin-polarised): from 18 s (bands at 17 k-points) to 3.9 min (bands at 320 k-points) on 16 vCPUs, summing to 12 min.", "BoltzTraP2, band interpolation and Boltzmann transport (16 atoms, 24 bands, 355 irreducible k-points): 9 s on 4 vCPUs (AMD EPYC).", "Together these used 3.2 vCPU-hours."]}}